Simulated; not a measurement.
{"formula": "Hg4Te2SeS", "space_group": "I-42m", "property": "band gap", "method": {"name": "HSE06, without phonons or spin–orbit coupling, but for the values that name the coupling", "program": "dft", "known_error": "In our tests HSE06 closed several narrow gaps, of up to 0.3 eV, and an optical one of 0.75 eV. A zero can also be false where the real crystal has a lower symmetry."}, "notes": ["The calculation keeps the crystal's symmetry, so it could miss a gap that needs orbitals or charges to order, or atoms to pair."], "caution": "The crystal's structure or ground state is in some doubt; see the notes after the results.", "structure": {"cell": {"a": 6.289, "c": 12.491}, "sites": [["Hg", "8i", 0.2425, 0.2425, 0.386], ["Te", "4d", 0, 0.5, 0.25], ["Se", "2a", 0, 0, 0], ["S", "2b", 0, 0, 0.5]], "relaxed_in": "r²SCAN+rVV10", "starting_structure": "a calculated one from the Alexandria database"}, "values": {"band_gap_eV": 0.0, "band_gap_with_spin_orbit_eV": 0.0}, "ground_state": {"method": "r²SCAN+rVV10", "program": "dft", "energy_above_hull_meV_per_atom": 37, "band_gap_eV": 0.0, "band_gap_with_spin_orbit_eV": 0.0, "magnetic_order": "none"}, "notes_on_the_results": {"notes": ["The bands touch, cross or nearly do, so any gap is under 0.05 eV.", "The band edges aren't followed once the gap has closed, so how far the bands overlap or have crossed is unknown.", "When HSE06 is made self-consistent with spin–orbit coupling, any gap is still under 0.05 eV.", "The remaining notes are on the crystal's structure and ground state.", "The ground state's bands, in r²SCAN+rVV10, touch or overlap only slightly, and that functional can close a real gap."]}, "run_times": {"this_property": ["HSE06 single point with band energies (8 atoms, 75 k-points, bands at 2 k-points): 66 s on 16 vCPUs (AMD EPYC).", "HSE06+SOC single point with band energies (8 atoms, 75 k-points, bands at 1 k-point): 3.5 min on 32 vCPUs (AMD EPYC).", "Together these used 2.2 vCPU-hours."]}}